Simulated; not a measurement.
{"formula": "Pd2Te", "space_group": "Pnma", "property": "orbital make-up of the electronic states", "method": {"name": "r²SCAN, with Löwdin's projections of the states", "program": "our DFT code", "known_error": "In our tests on 61 crystals, our DFT code and VASP agreed within 0.05 eV on a centre and 1 point on a share nine times in ten, but another choice of orbitals often changes a share by 10 to 60% of itself, and typically moves a centre by 0.1 eV, or by 0.3 for an early metal's d and 0.7 for a metal's p."}, "notes": ["Our DFT code projects the states on free atoms' orbitals, made orthogonal by Löwdin's method, and our own script averages over energy, so counts and shares are approximate.", "A shell's centre is the mean energy of the middle 80% of its filled states, over all its element's atoms, and its marks are the means around their 10% and 90% points. Its count includes its share of the bonds, so a formally empty shell has one too.", "Energies are from the Fermi level, and states are counted down to −12 eV, or −17 for Te 5s and Te 5p. A shell may have gaps between its marks, so its centre is a mean and needn't be a level. Weight in a distant band can pull a mark far out, and the centre too.", "Densities of states are of both spins, and are converged to about 5%, except beside narrow peaks and in dips. Those at the Fermi level are averaged over about 0.1 eV, so beside a steep edge they take in its tail.", "The rest of the states lies in shells that aren't named, such as most elements' outer s, or in no orbital, as between the atoms. Most metals' empty p shells aren't projected on, so their neighbours' counts and shares take in part of that weight.", "These states are calculated without spin–orbit coupling, which would split Te 5p."], "values": {"filled_shells": {"Pd 4d": {"electrons_per_atom": 9.3, "centre_eV": -2.99, "lower_mark_eV": -5.1, "upper_mark_eV": -1.4}, "Te 5s": {"electrons_per_atom": 1.7, "centre_eV": -12.55, "lower_mark_eV": -13.2, "upper_mark_eV": -5.8}, "Te 5p": {"electrons_per_atom": 4.0, "centre_eV": -4.69, "lower_mark_eV": -6.5, "upper_mark_eV": -0.9}}, "states_at_the_fermi_level_per_eV_per_atom": 0.49, "mean_states_per_eV_per_atom_in_ranges_from_the_fermi_level": {"−1.5 to 0 eV": 0.64, "−0.3 to 0 eV": 0.44, "0 to 0.3 eV": 0.5, "0 to 1.5 eV": 0.42}, "shares_at_the_fermi_level_percent": {"Pd 4d": 51, "Te 5p": 37, "Te 5s": 4, "the rest": 9}, "states_at_the_fermi_level_per_eV_per_atom_of_its_element": {"Pd 4d": 0.37, "Te 5s": 0.054, "Te 5p": 0.54}}, "structure": {"cell": {"a": 8.871, "b": 3.899, "c": 6.607}, "sites": [["Pd", "4c", 0.0752, 0.25, 0.1581], ["Pd", "4c", 0.3798, 0.25, 0.9908], ["Te", "4c", 0.1372, 0.25, 0.7632]], "relaxed_in": "r²SCAN", "starting_structure": "a calculated one from the Alexandria database"}, "ground_state": {"method": "r²SCAN", "program": "our DFT code", "energy_above_hull_meV_per_atom": 30, "magnetic_order": "none"}, "notes_on_the_results": {"notes": ["Within 1.5 eV of the Fermi level the density of states, per eV and atom and averaged over about 0.1 eV, is highest (1.23) at the lower end of that range. Within 1.5 eV of the Fermi level it is lowest (0.23) at the upper end of that range."]}, "run_times": {"this_property": ["Our DFT code, r²SCAN single point with density of states (12 atoms, 216 k-points, 1,360-point k-mesh for the density of states): 37 s on 16 vCPUs (AMD EPYC)."]}}